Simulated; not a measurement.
{"formula": "VSiO(PO4)2", "space_group": "P4/ncc", "property": "electronic permittivity and Born charges", "method": {"name": "HSE06 perturbation theory, with the ions held, on the structure from r²SCAN+U (U = 1 eV on V), in its magnetic order", "program": "dft", "known_error": "In our tests of HSE06 on 15 magnetic insulators, beside four in which it gave no value or didn't finish, the electronic permittivity was typically 6% from the measured one, and no crystal's mean error was much over 10%, except in two compounds of Eu, whose values were 20 and 51% too high."}, "notes": ["The indices and the reflectance, at normal incidence, hold well below the gap and above the vibrations, and the polarisability is by Clausius and Mossotti's relation. A single permittivity is a mean over directions, and the single index and the reflectance follow from the mean electronic permittivity. The principal indices are listed lowest first, and the birefringence is their spread.", "Tensors have x along a and y in the plane of a and b, and a Born tensor is that of the atom at its site's listed position, with a row for each direction of the field. An element's sites are numbered in the structure's order.", "The structure's stability wasn't tested in HSE06.", "The remaining notes are on the crystal's structure and ground state.", "r²SCAN+U can choose the wrong magnetic order, or give one to a crystal that really has none.", "A U can give moments to a compound with one d electron that really has none, as it does the metal SrVO₃, and VO₂, whose ions really pair."], "caution": "The crystal's structure or ground state is in some doubt; see the notes after the results.", "values": {"electronic_permittivity": 2.76, "refractive_index": 1.66, "principal_refractive_indices": [1.653, 1.653, 1.677], "birefringence": 0.023, "reflectance_below_the_gap": 0.062, "electronic_polarisability_Å3_per_formula_unit": 13.7, "electronic_permittivity_tensor": [[2.73, 0, 0], [0, 2.73, 0], [0, 0, 2.81]], "born_charges_e": [{"site": "V", "mean": 3.94, "tensor": [[3.87, -0.37, 0], [0.37, 3.87, 0], [0, 0, 4.08]]}, {"site": "Si", "mean": 3.49, "tensor": [[3.31, 0.43, 0], [-0.43, 3.31, 0], [0, 0, 3.87]]}, {"site": "P", "mean": 3.99, "tensor": [[4.1, 0.12, -0.49], [0.12, 4.1, -0.49], [0.18, 0.18, 3.76]]}, {"site": "O1", "mean": -1.46, "tensor": [[-0.75, -0.02, 0], [0.02, -0.75, 0], [0, 0, -2.9]]}, {"site": "O2", "mean": -1.74, "tensor": [[-2.69, -0.75, 0.57], [-0.77, -1.46, 0.28], [0.41, 0.16, -1.08]]}, {"site": "O3", "mean": -1.74, "tensor": [[-1.53, -0.42, 0.64], [-0.53, -1.64, 0.69], [0.64, 0.83, -2.06]]}]}, "structure": {"origin_choice": 2, "cell": {"a": 8.739, "c": 8.151}, "sites": [["V", "4c", 0.25, 0.25, 0.1445], ["Si", "4b", 0.75, 0.25, 0], ["P", "8f", 0.0706, 0.9294, 0.25], ["O", "4c", 0.25, 0.25, 0.4489], ["O", "16g", 0.0886, 0.0963, 0.6902], ["O", "16g", 0.1094, 0.6905, 0.6115]], "relaxed_in": "r²SCAN+U (U = 1 eV on V)", "starting_structure": "a measured one from the Crystallography Open Database"}, "ground_state": {"method": "r²SCAN+U", "program": "dft", "energy_above_hull_meV_per_atom": 6, "magnetic_order": "antiferromagnetic", "kind_of_order_is_decided_in_this_method": false}, "notes_on_the_results": {"notes": ["The remaining notes are on the crystal's structure and ground state.", "The magnetic order is undecided, since the lowest states are too close to rank with confidence.", "The gap depends on the order: in r²SCAN+U and on the same k-points, another state, with a net moment of 1.0 μB per formula unit, has a gap that is 0.11 eV narrower."]}, "run_times": {"this_property": ["HSE06 single point (52 atoms, 8 k-points, spin-polarised): 8.8 min on 16 vCPUs (AMD EPYC).", "HSE06 DFPT permittivity and Born charges with their ground state (52 atoms, 8 k-points, spin-polarised): 25 min on 32 vCPUs (AMD EPYC).", "Together these used 16 vCPU-hours."]}}